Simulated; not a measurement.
{"title": "Selective deposition: binding and first reactions of hexyne [3-hexyne] on amorphous MoO₃ with 4.1 OH per nm² (a model of molybdenum's native oxide)", "notation": "A star marks what is bound to the surface. ·H marks a molecule or ligand that has taken up a hydrogen.", "series": [{"series": "Selective deposition: hexyne [3-hexyne] on each surface", "what_changes": "the surface"}, {"series": "Selective deposition: each inhibitor on amorphous MoO₃ with 4.1 OH per nm² (a model of molybdenum's native oxide)", "what_changes": "the inhibitor"}], "method": {"slab": "The slab is a free film of fixed area, which a learned potential quenched from the melt, gave three split water molecules on top, and annealed. r²SCAN+rVV10 then relaxed it, and found no lower form in three anneals of 2 ps from 600 K. Its lower part is held, and its back is bare. For this record DFT relaxed all but the 43 held atoms of the slab's 105 (Mo₂₄H₆O₇₅), in a periodic cell of 13.00 by 13.00 Å at 120° (1.46 nm²) that is 35 Å high.", "dft": "Plane-wave PAW DFT, with a cutoff of 540 eV (around which the plane waves fade out), the Γ point alone, Gaussian smearing of 0.01 eV and a dipole correction. Each gas is one molecule in a box, at the same cutoff. Structures were converged on r²SCAN+rVV10's own forces, to 0.03 eV/Å unless a doubt says otherwise, by our optimiser, in which a learned potential only chooses the next point. Each energy is then a single point with a search for lower electronic states, magnetic ones included. The values in HSE06-D3(BJ), optB88-vdW and rev-vdW-DF2 are such single points on r²SCAN+rVV10's structures, and not those methods' own minima or saddles. The values on a finer k-mesh are single points on the same structures. ωB97M-V was run only where r²SCAN+rVV10 gives the slab a gap of over 1.2 eV in all the states concerned.", "search_for_poses": "Poses of the whole molecule were proposed by the learned potential PET-MAD-S 1.6.0 and another learned potential, from 240 starts and by brief heating. DFT relaxed 10 of the lowest. The bound state is the lowest that stayed whole, of those and of the reactions' own starts, and a lower one may exist.", "search_for_reactions": "The sorts of reaction were chosen by rule, from the molecule's groups and the face's sites. Each was searched with the potential PET-MAD (PET-MAD-S 1.6, learned from r²SCAN without spin), with D3(BJ) added, from many docked starts at a few sites of each kind and from the lowest poses, by climbing from half-made bonds and by driving them. A second search with a learned potential proposed further paths. DFT followed the likeliest paths of the likeliest sorts, going by their tops and by how firmly their products are held. A product is its own path's, where one was joined, and a lower one may lie at another site. A saddle has a negative curvature in DFT, and was followed down on both sides. No barrier was searched for between the gas, the bound state and a path's own start. A lower path, or another reaction altogether, may exist.", "warnings": "The optimiser's points go through the program's interface for dynamics, which can warn of a trajectory's energy whenever the search jumps to an unrelated structure. A real change of electronic state at a given structure shows against its single point, and is then listed as a doubt.", "states": "All of these are r²SCAN+rVV10's, unless a key names another method. An atom's number is its place in the cell, and a bonded neighbour is any atom within about 1.3 times the sum of the covalent radii, which at a saddle can be a mere contact. Energies count from the surface before the step, with any arriving gas far away. An imaginary wavenumber is from DFT's curvature along a direction that the optimiser's model gave, so its size is a lower limit. Atoms' moments are Hirshfeld's. A slab's gap and edges are those of the whole thin slab at its k-points, surface states and underside included, so they aren't the material's own. Where a molecule has no bound empty level, its LUMO is a state of its box. The dipole is the whole cell's, and is positive where its positive end is on top. Lists of vibrations hold the other atoms still, and so can give a smaller imaginary one. Positions are those of the molecule and the atoms that hold it, with the vacuum along +z."}, "known_errors": ["This method's transition states missed our check against measurements: r²SCAN+rVV10 put 18 of 19, mostly of small molecules on silicon and metals, lower against the gas than experiments do, and was off by 0.38 eV on average (76% of their mean size, or 3.7 decades in a rate at 250 °C), and rev-vdW-DF2 by 0.30 eV (59%). A second check judged r²SCAN+rVV10's mean errors by pass marks that we fixed beforehand. Its measurements are mostly of small molecules, and its desorptions mostly of weakly bound ones, near 200 K. The 55 free-energy barriers to desorption from metals were 22% off, mostly too high, which passes, but is no better than guessing one value for all (rev-vdW-DF2 was 30% off, mostly too low, and misses). Without Au and Ag r²SCAN+rVV10's error is 32%, which would miss. The 31 on bare oxides and graphite were 18% off, which passes (rev-vdW-DF2 was 29% off, and misses). The 20 prefactors of desorption were 1.5 decades off, mostly too high, which only just passes, but is no better than guessing one value for all. The 16 free-energy barriers to a first reaction on metals were 26% off, mostly too low, which misses (rev-vdW-DF2 was 26% off, mostly too low, and misses). The 14 free-energy barriers to a layer's decomposition on metals were 51% off, mostly too high, which misses, and is no better than guessing one value for all (rev-vdW-DF2 was 50% off, and misses). The worst was four times too high, in a perfect layer that left its fragments no free site, and 3 more layers gave no value. The 10 chances that a precursor reacts at a collision were 4.2 decades off, too high in 8, which misses, and is no better than guessing one value for all (rev-vdW-DF2 was 4.0 decades off, too high in 8, and misses). About half of those references are our estimates from the dose that saturates a face, whereas the calculation is for its best site. The 12 chances that H₂ or CH₄ reacts at a collision with a metal were 1.6 decades off, too high in 12, which passes (rev-vdW-DF2 was 1.0 decades off, too high in 10, and passes). The 43 full layers' densities were 27% off, which misses. On metals the outcome was right for 42 of 43 molecules that react on heating, and 18 of 27 that leave whole, which misses. Another 5 of its slowest cases hadn't ended. No rate was checked for a precursor of Mo, Ru or Hf, on a native oxide, or for any precursor on a layer.", "In r²SCAN+rVV10, 39 bound states moved by 0.02 eV on average (1% of the binding), and by 0.2 eV at most. The tops of 34 fastest reactions moved by 0.11 eV (11% of the barrier): four were lower by 0.1 to 0.5 eV, and three were higher, the worst by 0.8 and 1.2 eV. Once a slower reaction's top fell by 0.5 eV, which made it the fastest. Both searches share their potentials and their rules for sites, so they can miss the same path.", "Outside the rates, energies are electronic ones, extrapolated to no smearing, with no zero-point, thermal or entropy terms and no spin–orbit coupling. They hold for this slab and coverage, and the slab's size wasn't varied for this case.", "The face is one ideal slab, without steps, defects or impurities other than any that its description names, and it carries one such molecule in each cell.", "These are calculated steps on ideal slabs, and no forecast of whether or where a film grows, even where the methods agree. A rule that we built on such steps called 22 of 50 published cases of selective deposition rightly (44%), where always saying “no selectivity” gets 25."], "doubts": ["This is one patch of 1.5 nm² of one glass, whose sites differ from each other and from other patches'. It has a hollow about 5 Å deep. All of its Mo is Mo(VI), where a real native oxide has lower oxides and the metal beneath it, which can take or give electrons.", "Some of these results are doubtful; see the notes after them."], "binding": {"value": {"quantity": "adsorption energy, which is negative where it binds. With its sign turned it's the barrier to desorption, if none lies in the way of adsorption", "eV": {"r²SCAN+rVV10": -0.59, "HSE06-D3(BJ)": -0.68, "optB88-vdW": -0.71, "rev-vdW-DF2": -0.5, "r²SCAN+rVV10 on a finer k-mesh": -0.59}, "agreement": "The slab's 4 methods with dispersion agree on the sign, and span 0.21 eV, or 36% of r²SCAN+rVV10's value."}, "relaxed_poses_above_the_lowest_in_r²SCAN+rVV10_eV": "0.00 (it reacted), 0.07 (it reacted), 0.11 (it reacted), 0.24 (it reacted), 0.57 (it reacted), 0.60 (it reacted), 0.85 (it reacted), 0.85 (it reacted), 0.87, 0.98 (it reacted). These are the relaxations' own energies, before any search for a lower magnetic state.", "shortest_distances_Å": {"its C to the face's H": 2.02}, "states": {"the surface alone": {"bonded_neighbours_Å": {"H105": "O8 0.99"}, "bader_charges_e": {"H105": 0.65}, "gap_eV": {"r²SCAN+rVV10": 2.29, "HSE06-D3(BJ)": 3.31}, "band_edges_from_the_vacuum_eV": {"r²SCAN+rVV10": {"highest_filled": -8.36, "lowest_empty": -6.07}, "HSE06-D3(BJ)": {"highest_filled": -9.15, "lowest_empty": -5.84}}, "dipole_e_Å": 0.27}, "the free molecule": {"bonded_neighbours_Å": {"C106": "H114 1.09, H112 1.09, H113 1.09, C107 1.53", "C108": "C109 1.21, C107 1.45", "C109": "C108 1.21, C110 1.45"}, "bader_charges_e": {"C106": 0.06, "C108": -0.21, "C109": -0.21}, "homo_lumo_gap_eV": {"r²SCAN+rVV10": 5.93, "HSE06-D3(BJ)": 6.21}}, "the bound molecule": {"bonded_neighbours_Å": {"H105": "O8 1.00", "C106": "H114 1.09, H112 1.09, H113 1.09, C107 1.53", "C108": "C109 1.21, C107 1.45", "C109": "C108 1.21, C110 1.45"}, "bader_charges_e": {"H105": 0.62, "C106": 0.06, "C108": -0.22, "C109": -0.21, "sum over the atoms from the gas": 0.1}, "gap_eV": {"r²SCAN+rVV10": 0.85, "HSE06-D3(BJ)": 1.63}, "dipole_e_Å": 0.54}}, "vibrations": {"method": "r²SCAN+rVV10, harmonic, with imaginary wavenumbers written as negative", "moving_atoms": "C6H10", "zero_point_energy_less_the_reactants_eV": 0.03, "wavenumbers_per_cm": [3123, 3121, 3113, 3113, 3051, 3043, 3036, 3035, 3013, 3011, 2301, 1498, 1494, 1490, 1482, 1460, 1453, 1398, 1394, 1337, 1332, 1284, 1277, 1158, 1108, 1091, 1087, 1071, 994, 930, 786, 776, 699, 552, 437, 397, 305, 226, 219, 187, 129, 110, 93, 77, 62, 53, 47, 41]}, "positions_Å": "O8 -1.53 5.31 16.15; H105 -0.69 5.19 16.67; C106 -0.39 3.48 20.24; C107 0.06 3.30 18.79; C108 0.56 4.53 18.19; C109 1.01 5.54 17.71; C110 1.59 6.75 17.14; C111 1.82 7.85 18.18; H112 0.44 3.82 20.86; H113 -0.75 2.53 20.64; H114 -1.19 4.21 20.31; H115 -0.77 2.91 18.19; H116 0.85 2.54 18.72; H117 2.54 6.49 16.66; H118 0.94 7.12 16.36; H119 0.89 8.09 18.69; H120 2.19 8.75 17.69; H121 2.55 7.54 18.93"}, "notes_on_the_binding": ["HSE06-D3(BJ)'s values are less sure, since the program warned of the surface alone and the bound molecule (dispersion reference change)."], "reactions": [{"sort": "addition of the face's O–H across its C≡C bond", "equation": "O–H* + hexyne → O–(hexyne·H)*", "reacting_bonds": {"where_the_path's_search_began": "at an O atom bonded to one Mo, with the proton of a neighbour, an OH bonded to one Mo", "bonds_to_form": ["H99–C109", "C108–O38"], "bonds_to_break": ["O56–H99"]}, "outcome": "One saddle was found on the path. The product has a lower form, which a learned potential found and DFT relaxed, and the way to it wasn't calculated. The reaction energy is that form's.", "doubts": ["Some of these results are doubtful; see the notes after them."], "values": [{"quantity": "barrier, from the bound molecule to the highest saddle", "eV": {"HSE06-D3(BJ)": 0.9, "optB88-vdW": 0.66, "rev-vdW-DF2": 0.72, "r²SCAN+rVV10 on a finer k-mesh": 0.75}}, {"quantity": "energy of the highest saddle, from the reactants apart", "eV": {"HSE06-D3(BJ)": 0.22, "optB88-vdW": -0.05, "rev-vdW-DF2": 0.22}}, {"quantity": "reaction energy with all the products on the surface, from the reactants apart", "eV": {"r²SCAN+rVV10": -1.8, "HSE06-D3(BJ)": -1.75, "optB88-vdW": -1.9, "rev-vdW-DF2": -1.68, "r²SCAN+rVV10 on a finer k-mesh": -1.8}, "agreement": "The slab's 4 methods with dispersion agree on the sign, and span 0.22 eV, or 12% of r²SCAN+rVV10's value."}], "notes": ["Where two minima follow each other on the path, the saddle between them wasn't located. They can differ in conformation or in bonding.", "HSE06-D3(BJ)'s values are less sure, since the program warned of the surface before the step, the path's start, the saddle, the path's end and the settled product (dispersion reference change)."], "states": [{"state": "the path's start", "is": "a minimum", "energy_eV": -0.57, "lengths_Å": {"H99–C109": 2.97, "C108–O38": 2.98, "O56–H99": 1.0}, "bonded_neighbours_Å": {"O38": "Mo73 1.67", "O56": "H99 1.00, Mo73 1.82", "H99": "O56 1.00", "C108": "C109 1.21, C107 1.45", "C109": "C108 1.21, C110 1.45"}, "bader_charges_e": {"O38": -0.72, "O56": -1.05, "H99": 0.67, "C108": -0.2, "C109": -0.19, "sum over the atoms from the gas": 0.07}, "gap_eV": {"r²SCAN+rVV10": 0.27, "HSE06-D3(BJ)": 0.97}, "dipole_e_Å": 0.37}, {"state": "intermediate 1", "is": "a minimum", "energy_eV": -0.53, "lengths_Å": {"H99–C109": 2.13, "C108–O38": 2.99, "O56–H99": 1.0}}, {"state": "the saddle", "is": "a saddle", "lengths_Å": {"H99–C109": 1.1, "C108–O38": 2.24, "O56–H99": 1.97}, "angles_deg": {"O56–H99–C109": 157}, "imaginary_wavenumber_per_cm": 133, "bonded_neighbours_Å": {"O38": "Mo73 1.73", "O56": "Mo73 1.69", "H99": "C109 1.10", "C108": "C109 1.28, C107 1.43", "C109": "H99 1.10, C108 1.28, C110 1.51"}, "bader_charges_e": {"O38": -0.84, "O56": -0.78, "H99": 0.2, "C108": -0.32, "C109": 0.22, "sum over the atoms from the gas": 0.63}, "gap_eV": {"r²SCAN+rVV10": 2.04, "HSE06-D3(BJ)": 2.91}, "dipole_e_Å": 0.95}, {"state": "the path's end", "is": "a minimum", "energy_eV": -1.19, "lengths_Å": {"H99–C109": 1.09, "C108–O38": 1.39, "O56–H99": 2.86}, "bonded_neighbours_Å": {"O38": "C108 1.39, Mo73 1.85", "O56": "Mo73 1.66", "H99": "C109 1.09", "C108": "C109 1.35, C107 1.50, O38 1.39", "C109": "H99 1.09, C108 1.35, C110 1.49"}, "bader_charges_e": {"O38": -1.07, "O56": -0.69, "H99": 0.03, "C108": 0.43, "C109": 0.02, "sum over the atoms from the gas": 0.79}, "gap_eV": {"r²SCAN+rVV10": 0.67, "HSE06-D3(BJ)": 1.32}, "dipole_e_Å": 0.68}, {"state": "the settled product", "bonded_neighbours_Å": {"O38": "C108 1.35, Mo73 1.84", "O56": "Mo73 1.66", "H99": "C109 1.09", "C108": "C109 1.35, C107 1.50, O38 1.35", "C109": "H99 1.09, C108 1.35, C110 1.48"}, "bader_charges_e": {"O38": -1.11, "H99": 0.08, "C108": 0.49, "C109": 0.01}, "gap_eV": {"r²SCAN+rVV10": 0.93, "HSE06-D3(BJ)": 1.53}, "dipole_e_Å": 0.71}], "vibrations_at_its_top": {"method": "r²SCAN+rVV10, harmonic, with imaginary wavenumbers written as negative", "moving_atoms": "C6H11O2", "zero_point_energy_less_the_reactants_eV": 0.01, "wavenumbers_per_cm": [3142, 3134, 3129, 3107, 3072, 3065, 3047, 3033, 3028, 2993, 2897, 1882, 1504, 1491, 1488, 1475, 1452, 1409, 1402, 1395, 1345, 1303, 1278, 1228, 1186, 1110, 1095, 1062, 1053, 1005, 973, 916, 907, 831, 805, 787, 768, 707, 566, 427, 350, 340, 306, 266, 237, 223, 204, 180, 165, 133, 119, 99, 95, 76, 42, 26, -164]}, "positions_Å": {"the saddle": "O38 4.42 9.10 16.99; O56 3.24 10.89 15.39; Mo73 4.73 10.55 16.11; H99 2.08 10.17 16.80; C106 1.55 6.03 17.57; C107 2.77 6.98 17.48; C108 2.37 8.35 17.55; C109 1.71 9.44 17.55; C110 0.57 9.91 18.42; C111 0.22 8.97 19.56; H112 1.11 6.06 18.57; H113 1.90 5.02 17.36; H114 0.79 6.31 16.84; H115 3.21 6.87 16.48; H116 3.56 6.75 18.20; H117 0.88 10.88 18.81; H118 -0.28 10.10 17.77; H119 -0.13 8.01 19.18; H120 -0.59 9.40 20.16; H121 1.07 8.80 20.21", "the settled product": "O38 4.56 9.11 17.25; O56 3.29 10.71 15.42; Mo73 4.78 10.58 16.17; H99 2.71 7.73 16.34; C106 6.64 7.27 18.27; C107 5.21 7.41 18.77; C108 4.28 7.86 17.68; C109 3.26 7.19 17.10; C110 2.80 5.81 17.40; C111 1.34 5.79 17.86; H112 6.74 6.40 17.62; H113 7.35 7.16 19.09; H114 6.90 8.16 17.68; H115 5.17 8.16 19.56; H116 4.85 6.47 19.19; H117 2.87 5.23 16.47; H118 3.45 5.32 18.13; H119 1.21 6.33 18.81; H120 1.01 4.76 17.99; H121 0.70 6.27 17.12"}, "notes_on_the_results": {"doubts": ["The relaxation of the settled product ran out of steps, with a largest force of 0.05 eV/Å."]}}, {"sort": "a reaction in which its C bonds to the face's O", "equation": "hexyne → C₆H₁₀*, with new covalent bonds", "reacting_bonds": {"where_the_path's_search_began": "as in a pose that reacted while it was relaxed", "bonds_to_form": ["C108–O38", "C109–O56"]}, "outcome": "One saddle was found on the path.", "doubts": ["Some of these results are doubtful; see the notes after them."], "values": [{"quantity": "barrier, from the bound molecule to the highest saddle", "eV": {"r²SCAN+rVV10": 1.14, "HSE06-D3(BJ)": 1.33, "optB88-vdW": 0.99, "rev-vdW-DF2": 0.95, "r²SCAN+rVV10 on a finer k-mesh": 1.13}, "agreement": "The slab's 4 methods with dispersion span 0.38 eV, or 33% of r²SCAN+rVV10's value."}, {"quantity": "energy of the highest saddle, from the reactants apart", "eV": {"r²SCAN+rVV10": 0.55, "HSE06-D3(BJ)": 0.66, "optB88-vdW": 0.28, "rev-vdW-DF2": 0.45, "r²SCAN+rVV10 on a finer k-mesh": 0.54}, "agreement": "The slab's 4 methods with dispersion agree on the sign, and span 0.38 eV, or 69% of r²SCAN+rVV10's value."}, {"quantity": "reaction energy with all the products on the surface, from the reactants apart", "eV": {"r²SCAN+rVV10": -1.91, "HSE06-D3(BJ)": -2.34, "optB88-vdW": -1.7, "rev-vdW-DF2": -1.6, "r²SCAN+rVV10 on a finer k-mesh": -1.91}, "agreement": "The slab's 4 methods with dispersion agree on the sign, and span 0.74 eV, or 39% of r²SCAN+rVV10's value."}], "notes": ["HSE06-D3(BJ)'s values are less sure, since the program warned of the surface before the step, the path's start, the saddle and the path's end (dispersion reference change)."], "states": [{"state": "the saddle", "is": "a saddle", "energy_eV": 0.55, "lengths_Å": {"C108–O38": 1.79, "C109–O56": 2.25}, "imaginary_wavenumber_per_cm": 394, "bonded_neighbours_Å": {"O38": "Mo73 1.76", "O56": "H99 0.99, Mo73 1.85", "C108": "C109 1.25, C107 1.47", "C109": "C108 1.25, C110 1.45"}, "bader_charges_e": {"O38": -0.78, "O56": -1.06, "C108": 0.09, "C109": -0.15, "sum over the atoms from the gas": 0.48}, "gap_eV": {"r²SCAN+rVV10": 0.2, "HSE06-D3(BJ)": 0.72}, "dipole_e_Å": 0.69}, {"state": "the path's end", "is": "a minimum", "energy_eV": -1.91, "lengths_Å": {"C108–O38": 1.35, "C109–O56": 1.4}, "bonded_neighbours_Å": {"O38": "C108 1.35, Mo73 1.91", "O56": "H99 1.04, C109 1.40, Mo73 2.13", "C108": "O38 1.35, C109 1.35, C107 1.49", "C109": "C108 1.35, C110 1.49, O56 1.40"}, "bader_charges_e": {"O38": -1.09, "O56": -1.18, "C108": 0.56, "C109": 0.43, "sum over the atoms from the gas": 1.42}, "moments_muB": {"cell": 0.0, "Mo73": 0.84, "Mo45": -0.68}, "gap_eV": {"r²SCAN+rVV10": 0.73, "HSE06-D3(BJ)": 1.69}, "dipole_e_Å": 0.9}], "notes_on_the_results": {"doubts": ["A lower electronic state turned up at the path's end, and was relaxed there. The path itself was followed in a higher one."]}}, {"sort": "scission of one of its C–H bonds", "equation": "hexyne → C₆H₉* + H*, by C–H scission", "reacting_bonds": {"where_the_product's_search_began": "at a C bonded to two C and two H, with the molecule's H brought to an OH bonded to one Mo, and its C to an O atom bonded to one Mo", "bonds_to_form": ["H118–O56", "C110–O52"], "bonds_to_break": ["C110–H118"]}, "outcome": "No path for this step was found, so the barrier is unknown. The search ended thus: “The search hadn't ended after 540 DFT calculations.” The product is the lowest that a separate search with the potential found, relaxed by DFT.", "values": [{"quantity": "reaction energy with all the products on the surface, from the reactants apart", "eV": {"r²SCAN+rVV10": -0.97, "HSE06-D3(BJ)": -1.49, "optB88-vdW": -0.8, "rev-vdW-DF2": -0.55, "r²SCAN+rVV10 on a finer k-mesh": -0.98}, "agreement": "The slab's 4 methods with dispersion agree on the sign, and span 0.94 eV, or 97% of r²SCAN+rVV10's value."}], "notes": ["HSE06-D3(BJ)'s values are less sure, since the program warned of the surface before the step and the surface after the step (dispersion reference change)."], "states": [{"state": "the surface after the step", "is": "a minimum", "energy_eV": -0.97, "lengths_Å": {"H118–O56": 1.01, "C110–O52": 1.47, "C110–H118": 2.53}, "bonded_neighbours_Å": {"O52": "C110 1.47, Mo29 1.94", "O56": "H99 0.99, H118 1.01, Mo73 2.09", "C110": "H117 1.10, C109 1.45, C111 1.52, O52 1.47", "H118": "O56 1.01"}, "bader_charges_e": {"O52": -1.08, "O56": -1.22, "C110": 0.53, "H118": 0.67, "sum over the atoms from the gas": 1.3}, "moments_muB": {"cell": 0.0, "Mo29": 0.71, "Mo45": -0.65}, "gap_eV": {"r²SCAN+rVV10": 0.46, "HSE06-D3(BJ)": 1.51}, "band_edges_from_the_vacuum_eV": {"r²SCAN+rVV10": {"highest_filled": -5.66, "lowest_empty": -5.2}, "HSE06-D3(BJ)": {"highest_filled": -6.48, "lowest_empty": -4.97}}, "dipole_e_Å": 0.74, "other_bonds_since_the_reactants": "O23–H98 formed, and O97–H98 parted"}], "notes_on_the_results": {"doubts": ["By the surface after the step, O97–H98 parted too. The energies include that."]}}], "rates": {"about": "Rates are by transition-state theory, from each named method's energies on r²SCAN+rVV10's structures, with a value for each temperature. The spread is the range of the methods' logarithms. rev-vdW-DF2 and optB88-vdW are close kin, so their agreement shows little. Gases are ideal, with their translation, rigid rotation, symmetry number and spin. Calculated vibrations are r²SCAN+rVV10's harmonic ones, of the whole molecule and of the surface's light atoms that it engages. A small imaginary one counts as real, and any under 50 cm⁻¹ is raised to that. Estimated vibrations come from a rule of ours, which turns a gas's rigid motions into soft vibrations and is fitted to calculated ones, so their prefactors are only typical ones. On 919 calculated states, most of them outside that fit, it misses the free energy's thermal part by 12% on average (about 13-fold in a rate at 280 °C), and by far more with bulky ligands, so it's shifted to match a like calculated state where there is one. Every site is taken to cover 0.2 nm², to match the calculated one, to ignore its neighbours and to trap each molecule that strikes it while it's empty. Desorption follows from that by detailed balance. “At once” marks a constant over kT/h, about 10¹³ s⁻¹, where this theory fails and no spread is given. A reaction's rate is how fast an unreacted site is converted for good, if that were its only reaction. A product can fall back until its by-product leaves, or until a further step uses it up, which is assumed to take a second. Only the time that a site spends unreacted is counted, so a rate can exceed that step's. The rate includes the wait for a molecule, so it can't exceed the collisions, and methods that all reach that limit may still differ on the barrier. Tunnelling, other conformers and a weakly bound molecule's free gliding are left out, so the spread isn't the whole error. These are single steps on an ideal face, and not rates of growth.", "celsius": [150, 250, 350, 450], "gas_pressure_Pa": 10, "log10_collisions_with_a_site_per_second": [4.5, 4.4, 4.4, 4.3], "the_whole_molecule": {"vibrations": "calculated", "entropy_of_adsorption_J_per_mol_K_at_250_C_and_1_bar": -165, "desorption": {"log10_prefactor_per_second_at_250_C": 16.8, "arrhenius_activation_energy_eV_at_250_C": {"r²SCAN+rVV10": 0.48, "optB88-vdW": 0.6, "HSE06-D3(BJ)": 0.56}, "log10_rate_constant_per_second": {"r²SCAN+rVV10": [11.1, 12.2, 12.9, "at once"], "rev-vdW-DF2": [12.1, "at once", "at once", "at once"], "optB88-vdW": [9.6, 11.0, 11.9, 12.6], "HSE06-D3(BJ)": [10.1, 11.4, 12.2, 12.8], "spread": [2.5, null, null, null]}}, "log10_share_of_sites_taken_if_it_did_not_react": {"r²SCAN+rVV10": [-6.6, -7.8, -8.5, -9.1], "rev-vdW-DF2": [-7.7, -8.6, -9.3, -9.7], "optB88-vdW": [-5.2, -6.6, -7.6, -8.2], "HSE06-D3(BJ)": [-5.6, -7.0, -7.9, -8.5], "spread": [2.5, 2.0, 1.7, 1.5]}}, "reactions": [{"equation": "O–H* + hexyne → O–(hexyne·H)*", "note": "By r²SCAN+rVV10 at 450 °C its product mostly falls back, so its rate rests on the assumed further step, and would be higher if that is quicker.", "vibrations": "calculated", "over_its_transition_state_from_the_bound_molecule": {"log10_prefactor_per_second_at_250_C": 11.9, "arrhenius_activation_energy_eV_at_250_C": {"r²SCAN+rVV10": 0.73, "optB88-vdW": 0.64, "HSE06-D3(BJ)": 0.87}, "log10_rate_constant_per_second": {"rev-vdW-DF2": [3.6, 5.2, 6.3, 7.0], "optB88-vdW": [4.3, 5.8, 7.5], "HSE06-D3(BJ)": [3.5, 5.8]}}, "log10_reverse_rate_constant_per_second": {"rev-vdW-DF2": [-7.9, -3.7, -0.9, 1.1], "optB88-vdW": [-7.3, -3.3, -0.5], "HSE06-D3(BJ)": [-8.8, -4.5, 0.6]}, "log10_rate_of_first_reaching_its_product_per_site_per_second": {"rev-vdW-DF2": [-4.1, -3.5, -2.7], "optB88-vdW": [-0.9, -0.9, -0.8, -0.8], "HSE06-D3(BJ)": [-4.1, -3.5, -2.7]}, "log10_rate_per_site_per_second_if_it_were_the_only_reaction": {"rev-vdW-DF2": [-4.1, -3.5, -3.8], "optB88-vdW": [-0.9, -0.9, -0.9], "HSE06-D3(BJ)": [-4.1, -3.5]}}, {"equation": "hexyne → C₆H₁₀*, with new covalent bonds", "vibrations": "calculated and estimated", "over_its_transition_state_from_the_bound_molecule": {"log10_prefactor_per_second_at_250_C": 11.9, "log10_rate_constant_per_second": {"r²SCAN+rVV10": [-1.4, 1.2, 4.1], "rev-vdW-DF2": [0.8, 5.4], "optB88-vdW": [0.3, 4.1, 5.1], "HSE06-D3(BJ)": [-3.7, 1.3, 2.8]}}, "log10_rate_per_site_per_second_if_it_were_the_only_reaction": {"r²SCAN+rVV10": [-8.0, -6.6, -5.7, -4.9], "rev-vdW-DF2": [-5.7, -4.9, -4.6], "optB88-vdW": [-4.1, -3.5, -3.7], "HSE06-D3(BJ)": [-9.3, -7.7, -6.5, -5.7]}}, {"equation": "hexyne → C₆H₉* + H*, by C–H scission", "note": "No path was found, so it has no rate."}]}, "notes_on_the_results": {"doubts": ["D3's coefficients for Mo switch near these structures, by a step of about 0.18 eV for each such atom, so HSE06-D3(BJ)'s values are less sure."]}, "run_times": ["placing of the adsorbate's starts, by geometry alone: 3 s on 4 vCPUs (Intel Xeon).", "relaxations with a learned potential, and not DFT, 2 runs (121 atoms): 2 to 36 s each on one shared H100.", "anneals by molecular dynamics, and relaxations with a learned potential, and not DFT, 4 runs (121 atoms): 15 to 66 s each on one shared H100.", "search for poses with the learned potential PET-MAD-S 1.6.0 and D3 (121 atoms): 1,386 s on 16 vCPUs (Intel Xeon).", "r²SCAN+rVV10 relaxation, with the learned potential PET-MAD choosing the steps, 23 runs (105 to 121 atoms): 106 to 3,017 s each on 16 vCPUs (AMD EPYC, Intel Xeon).", "r²SCAN+rVV10 single point, with a search for lower electronic states, 26 runs (105 to 121 atoms): 164 to 5,383 s each on 16 vCPUs (AMD EPYC, Intel Xeon).", "r²SCAN+rVV10 relaxation of a molecule in the DFT code, with the learned potential PET-MAD choosing the steps (16 atoms): 26 s on 8 vCPUs (AMD EPYC).", "r²SCAN+rVV10 single point of a molecule in the DFT code, with a search for lower electronic states, 2 runs (16 atoms): 29 to 35 s each on 8 vCPUs (AMD EPYC).", "search for the step's paths with the learned potential PET-MAD and D3(BJ), 2 runs (121 atoms): 3,228 to 5,731 s each on 32 vCPUs (AMD EPYC).", "first guesses at the step's saddles with the learned potential PET-MAD and D3(BJ), 2 runs (121 atoms): 437 to 479 s each on 16 vCPUs (AMD EPYC).", "searches for saddles and their ends with a learned potential, and not DFT, 6 runs (121 atoms): 29 to 419 s each on one shared H100.", "turning groups about their bonds, with no energies, 2 runs: 2 to 3 s each on 4 vCPUs (AMD EPYC, Intel Xeon).", "checks of the proposed structures with the learned potential PET-MAD and D3(BJ), 2 runs (121 atoms): 213 to 295 s each on 8 vCPUs (AMD EPYC).", "r²SCAN+rVV10 search for saddles and their ends in the DFT code, with the learned potential PET-MAD choosing the steps, 3 runs (121 atoms): 1,577 to 9,414 s each on 32 vCPUs (AMD EPYC, Intel Xeon).", "search for the lowest product with the learned potential PET-MAD and D3(BJ) (121 atoms): 581 s on 16 vCPUs (Intel Xeon).", "r²SCAN+rVV10 search near a path's top in the DFT code, with the learned potential PET-MAD choosing the steps, 3 runs (121 atoms): 373 to 1,670 s each on 16 vCPUs (AMD EPYC).", "rev-vdW-DF2 single point of a molecule in the DFT code, with a search for lower electronic states (16 atoms): 27 s on 8 vCPUs (AMD EPYC).", "optB88-vdW single point of a molecule in the DFT code, with a search for lower electronic states (16 atoms): 27 s on 8 vCPUs (AMD EPYC).", "HSE06-D3(BJ) single point of a molecule in the DFT code, with a search for lower electronic states (16 atoms): 35 s on 8 vCPUs (AMD EPYC).", "rev-vdW-DF2 single point, with a search for lower electronic states, 4 runs (105 to 121 atoms): 69 to 416 s each on 16 vCPUs (AMD EPYC, Intel Xeon).", "optB88-vdW single point, with a search for lower electronic states, 4 runs (105 to 121 atoms): 63 to 385 s each on 16 vCPUs (AMD EPYC, Intel Xeon).", "HSE06-D3(BJ) single point, with a search for lower electronic states (105 atoms): 27 s on one H200.", "HSE06-D3(BJ) single point, with a search for lower electronic states, 3 runs (121 atoms): 484 to 1,294 s each on 16 vCPUs (AMD EPYC, Intel Xeon).", "rev-vdW-DF2 single points on 3 structures in the DFT code, with a search for lower electronic states, 2 runs (121 atoms): 162 to 506 s each on 16 vCPUs (AMD EPYC).", "optB88-vdW single points on 3 structures in the DFT code, with a search for lower electronic states, 2 runs (121 atoms): 534 to 1,239 s each on 16 vCPUs (Intel Xeon).", "HSE06-D3(BJ) single points on 3 structures in the DFT code, with a search for lower electronic states, 2 runs (121 atoms): 2,262 to 4,413 s each on 16 vCPUs (AMD EPYC, Intel Xeon).", "r²SCAN+rVV10 single points on 3 structures in the DFT code, with a search for lower electronic states, 2 runs (121 atoms): 1,855 to 2,331 s each on 16 vCPUs (AMD EPYC).", "r²SCAN+rVV10 force constants by finite differences in the DFT code, 9 runs (105 to 121 atoms): 630 to 2,268 s each on 16 vCPUs (AMD EPYC, Intel Xeon).", "r²SCAN+rVV10 force constants by finite differences in the DFT code (16 atoms): 436 s on 8 vCPUs (AMD EPYC)."]}